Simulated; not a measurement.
{"formula": "Ca2SnO4", "space_group": "Pccn", "property": "orbital make-up of the electronic states", "method": {"name": "r²SCAN, with Löwdin's projections of the states", "program": "our DFT code", "known_error": "In our tests on 61 crystals, our DFT code and VASP agreed within 0.05 eV on a centre and 1 point on a share nine times in ten, but another choice of orbitals often changes a share by 10 to 60% of itself, and typically moves a centre by 0.1 eV, or by 0.3 for an early metal's d and 0.7 for a metal's p."}, "notes": ["Our DFT code projects the states on free atoms' orbitals, made orthogonal by Löwdin's method, and our own script averages over energy, so counts and shares are approximate.", "A shell's centre is the mean energy of the middle 80% of its filled states, over all its element's atoms, and its marks are the means around their 10% and 90% points. Its count includes its share of the bonds, so a formally empty shell has one too.", "What a shell has below the lowest energy that is counted, as in the 2s bands of N, O and F, is left out, so its count can be short.", "Energies are from the valence-band top, and states are counted down to −12 eV, or −17 for Sn 5s. A shell may have gaps between its marks, so its centre is a mean and needn't be a level. Weight in a distant band can pull a mark far out, and the centre too.", "The shares of the highest filled and the lowest empty state are means over any states that are degenerate with them. Those within 0.3 eV can differ, since a flatter band nearby can outweigh that state.", "The empty d shell of Ca is projected on for the shares, and not for the counts.", "The d shell of Ca is wide enough to take in part of the neighbours' states, so its weight in the filled states can be too high.", "These states are calculated without spin–orbit coupling, which would split Sn 5p.", "The remaining notes are on the crystal's structure and ground state.", "The gap in r²SCAN is typically 20 to 30% too narrow, by our tests."], "caution": "Some of these results are doubtful; see the notes after them.", "values": {"filled_shells": {"Sn 5s": {"electrons_per_atom": 0.6, "centre_eV": -6.29, "lower_mark_eV": -12.2, "upper_mark_eV": -3.7}, "Sn 5p": {"electrons_per_atom": 0.9, "centre_eV": -3.36, "lower_mark_eV": -5.3, "upper_mark_eV": -1.8}, "O 2p": {"electrons_per_atom": 5.2, "centre_eV": -1.45, "lower_mark_eV": -3.9, "upper_mark_eV": -0.3}}, "shares_within_0.3_eV_of_the_valence_band_top_percent": {"O 2p": 94, "Ca 3d": 4, "the rest": 2}, "shares_within_0.3_eV_of_the_conduction_band_bottom_percent": {"Sn 5s": 24, "O 2p": 18, "Ca 3d": 1, "the rest": 56}, "shares_of_the_highest_filled_state_percent": {"O 2p": 96, "Ca 3d": 2, "the rest": 2}, "shares_of_the_lowest_empty_state_percent": {"Sn 5s": 23, "O 2p": 15, "the rest": 62}}, "structure": {"cell": {"a": 5.702, "b": 5.728, "c": 11.631}, "sites": [["Ca", "8e", 0.0282, 0.0189, 0.3499], ["Sn", "4a", 0, 0, 0], ["O", "4c", 0.25, 0.25, 0.0458], ["O", "4d", 0.25, 0.75, 0.4855], ["O", "8e", 0.0504, 0.0766, 0.8307]], "relaxed_in": "r²SCAN", "starting_structure": "a guess, made by putting other elements into another crystal's structure, and relaxing or resizing it with learned potentials"}, "ground_state": {"method": "r²SCAN", "program": "our DFT code", "energy_above_hull_meV_per_atom": 74, "magnetic_order": "none"}, "notes_on_the_results": {"notes": ["The rest of the states lies in shells that aren't named, such as most elements' outer s, or in no orbital, as between the atoms. At the conduction-band bottom it is so large that the named shells are a poor description. Most metals' empty p shells aren't projected on, so their neighbours' counts and shares take in part of that weight.", "The remaining notes are on the crystal's structure and ground state.", "The crystal lies 74 meV per atom above another structure of this formula, a measured one (COD 1529022) in space group Pbam."]}, "run_times": {"this_property": ["Our DFT code, r²SCAN single point with density of states, 2 runs (28 atoms, 75 k-points, 500-point k-mesh for the density of states): 46 to 48 s each on 16 vCPUs (AMD EPYC).", "Of these, the runs added for the analysis of the shells (methods run: r²SCAN) used 12 vCPU-minutes.", "Of these, the runs added for the analysis of the band edges (methods run: r²SCAN) used 13 vCPU-minutes.", "A calculation may also rest on runs that weren't added for it."]}}